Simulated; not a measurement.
{"formula": "AgNbCl6", "space_group": "C2/m", "property": "band gap", "method": {"name": "HSE06, without phonons or spin–orbit coupling, but for the values that name the coupling", "program": "dft", "known_error": "In our tests on nine compounds of Cu with an early transition metal, HSE06 was usually too wide, by 0.3 eV on average, and in two such oxides of Ag it was within 0.25."}, "notes": ["Coordinates of k are in the reciprocal axes of the conventional cell."], "structure": {"cell": {"a": 6.42, "b": 10.507, "c": 6.156, "beta": 105.42}, "sites": [["Ag", "2a", 0, 0, 0], ["Nb", "2d", 0, 0.5, 0.5], ["Cl", "4i", 0.2397, 0, 0.7073], ["Cl", "8j", 0.1971, 0.3393, 0.7395]], "relaxed_in": "r²SCAN+rVV10", "starting_structure": "a calculated one from the Alexandria database"}, "values": {"band_gap_eV": 2.22, "gap_type": "direct", "valence_top_at": "zone-boundary point k = (0, 1, 0)", "conduction_bottom_at": "zone-boundary point k = (0, 1, 0)", "least_direct_gap_eV": 2.22, "band_gap_with_spin_orbit_eV": 2.2}, "ground_state": {"method": "r²SCAN+rVV10", "program": "dft", "energy_above_hull_meV_per_atom": 36, "band_gap_eV": 1.31, "magnetic_order": "none"}, "notes_on_the_results": {"notes": ["The gap with spin–orbit coupling is HSE06's, less the 0.02 eV that the coupling takes from the gap in r²SCAN on this structure."]}, "run_times": {"this_property": ["HSE06 single point with band energies (8 atoms, 100 k-points, bands at 6 k-points): 22 s on 16 vCPUs (Intel Xeon).", "r²SCAN single point, 2 runs (8 atoms): 9 s (60 k-points) and 18 s (192 k-points) on 4 vCPUs (Intel Xeon).", "r²SCAN single point with band energies, 2 runs (8 atoms, 60 k-points): 9 s (bands at 11 k-points) and 20 s (bands at 104 k-points) on 4 vCPUs (Intel Xeon).", "r²SCAN+SOC single point with band energies (8 atoms, 60 k-points, with a search for the band edges over many further k-points): 18 s on 16 vCPUs (Intel Xeon).", "Together these used 14 vCPU-minutes.", "Of these, the runs added for a study of the band edges with spin–orbit coupling (methods run: r²SCAN, r²SCAN+SOC) used 8.5 vCPU-minutes.", "A calculation may also rest on runs that weren't added for it."]}}